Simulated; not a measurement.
{"title": "Ligand exchange on a hydrogen-ended face, on Si(100)-(2×1), with one H on each dimer atom: Cu(hfac)(vtms) binds at Si–H and loses hfac as Hhfac", "sort": "ligand exchange on a hydrogen-ended face", "process": "Steps of this sort occur in a precursor's half-cycle of atomic layer deposition. These molecules and this surface are one of many combinations that were calculated for comparison, and need not be a working process.", "equation": "Si–H* + Cu(hfac)(vtms) → Si–Cu(vtms)* + Hhfac", "notation": "A star marks what is bound to the surface. hfac is hexafluoroacetylacetonato and vtms is vinyltrimethylsilane.", "surface": "Si(100)-(2×1), with one H on each dimer atom", "molecules": ["Cu(hfac)(vtms), (hexafluoroacetylacetonato)(vinyltrimethylsilane)copper", "Hhfac, hexafluoroacetylacetone (enol)"], "series": [{"series": "on several surfaces: Cu(hfac)(vtms) binds at X–H and loses hfac as Hhfac", "what_changes": "the surface", "here": "Si(100)-(2×1), with one H on each dimer atom"}, {"series": "on Si(100)-(2×1), with one H on each dimer atom: a precursor of Cu binds at Si–H and loses hfac as Hhfac", "what_changes": "the rest of the precursor", "here": "Cu(hfac)(vtms)"}], "method": {"slab": "The slab was cut from the bulk crystal, with 7 atomic layers and an H-capped back. The lowest 2 layers and their H are held. The cell has r²SCAN+rVV10's own lattice constants. This is the flat monohydride, whereas a wafer that was last cleaned in HF is rougher and richer in H. For this record DFT relaxed all but the 32 held atoms of the slab's 80 (Si₅₆H₂₄), in a periodic cell of 10.87 by 10.87 Å at 90° (1.18 nm²) that is 27.5 Å high. Any DFT that went into making the slab beforehand, as for its lattice constants, was done in our DFT code, another plane-wave PAW code.", "dft": "Plane-wave PAW DFT in VASP 6.6.1, with a cutoff of 500 eV, a 2×2 mesh of k-points shifted from Γ by 0.5 and 0.5 of a step, Gaussian smearing of 0.01 eV and a dipole correction. Each gas is one molecule in a box, at the same cutoff. The PAW datasets are VASP's C_GW_new, Cu_GW, F_GW_new, H_GW, O_GW_new and Si, whose projectors are applied in real space on slabs. Structures were converged on r²SCAN+rVV10's own forces, to 0.03 eV/Å unless a doubt says otherwise, by our optimiser, in which a learned potential only chooses the next point. Each energy is then a single point from a fresh start, with its total moment held at a whole number. Where a closed shell on a slab had orbitals that polarise easily, or a narrow gap, a start with opposed moments was tried too, and a triplet if that won, if the gap was narrow or, in r²SCAN+rVV10, if one atom had filled and empty levels close together. A molecule with a small gap was tried at other total moments. Other methods began from r²SCAN+rVV10's moments, and on a slab kept an open shell's total. The lowest state is given, and that search can miss a lower one. The values in HSE06-D3(BJ), rev-vdW-DF2 and RPBE are such single points on r²SCAN+rVV10's structures, and not those methods' own minima or saddles. RPBE has no dispersion term, so can put a state that dispersion binds, as it does a large adsorbed molecule, far too high. Short launches in RPBE start each run, seed its spins, and print the charges of r²SCAN+rVV10's orbitals, which they then hold still. Their energies and forces, of which VASP can warn, aren't used.", "search": "Paths were searched with the potential PET-MAD (PET-MAD-S 1.6, learned from r²SCAN without spin), with D3(BJ) added. From 2 choices of reacting atoms it relaxed 224 poses with the bonds half made, tried to climb from 32 of them to saddles, and drove the bonds from 20 other starts, and found 52 paths, repeats included. A second learned potential made 156 further searches for saddles and relaxed 200 poses of the adsorbed gas. 7 of the lowest paths were then tried in DFT. The record gives one that runs downhill from the gas if there is one, and otherwise the lowest, preferring those without side reactions. Each saddle has a negative curvature in DFT, and was followed down on both sides. A lower path, or another reaction altogether, may exist. Any barrier between the gas and the path's start wasn't searched for in DFT.", "clusters": "A value “on a cluster” is the slab's in HSE06-D3(BJ), plus the named method's less HSE06-D3(BJ)'s on C10H23CuF6O2Si5, which is cut from each structure around the reacting atoms, with H on its 8 cut bonds. A gas is its own cluster. Those runs are PySCF's, all-electron and scalar-relativistic (X2C), with density fitting and no counterpoise correction. The functionals are in x2c-TZVPPall with added diffuse functions, and the VV10 and rVV10 terms are evaluated on densities that were converged without them. Whatever the cluster leaves out, such as most of a molecule's binding by dispersion, stays the hybrid's. As a test of the cut, the change from r²SCAN+rVV10 to HSE06-D3(BJ) in the barrier differs by 0.04 eV between cluster and slab, or 4% of that value. In six other cases, ωB97M-V's values on a cluster lay a mean 0.07 eV (6%) from its values on the whole slab in our DFT code, mostly binding more, and 0.19 eV (25%) for one adsorption.", "zero_point_terms": "They are harmonic, from the vibrations of 16 atoms at and around the reacting bonds, with all the others held. Each is for r²SCAN+rVV10's own states, and needn't suit a method whose value is between others. None is given for a value whose free molecule isn't wholly among those atoms. DFT's are from central differences of 0.03 Å, which soften the turning of an X–H, so that a free H₂'s or HF's reads up to about 200i cm⁻¹. "}, "known_errors": ["This sort of step hasn't been checked against measurements. Where 17 of our saddles' energies from the gas were set against experiments, mostly for small molecules on silicon and metals, r²SCAN+rVV10 was off by 0.38 eV on average (70% of their mean size), and too low in 16. On the same structures the error was 0.30 eV (55%) in rev-vdW-DF2, 0.28 eV (51%) in RPBE. These checks, and any counts of repeated searches, are from calculations in our DFT code, another code. On our DFT code's structures for 81 cases, VASP's barriers and energies differed from that code's by a mean 0.016 eV in r²SCAN+rVV10 (1.4% of their mean size), by 0.009 eV or less in HSE06-D3(BJ) and RPBE (under 1%), and by 0.031 eV in rev-vdW-DF2 (3%). In the 38 quickest of 64 cases that were repeated whole, r²SCAN+rVV10's values differed by a median 0.013 eV (1%). But three of those searches ended with another path or site, and had values up to fourfold, or 1.5 eV, apart.", "In 97 random steps of this kind, searched with one potential, a second search with twice the tries found a path more than 0.1 eV lower, or one with no barrier, in 16, where barriers averaged 0.9 eV. Three slower ones hadn't ended, and neither search can find a mechanism that wasn't among its routes.", "In our DFT code, a finer k-mesh moved barriers and reaction energies by under 0.01 eV on average (under 1%), and by 0.17 eV at most.", "Energies are electronic ones, extrapolated to no smearing, with no zero-point, thermal or entropy terms and no spin–orbit coupling. They hold for this slab and coverage, and the slab's size wasn't varied for this case."], "doubts": ["Some of these results are doubtful; see the notes after them."], "reacting_bonds": {"site_and_mechanism": "at a SiH bonded to three Si, with that group's own hydrogen", "bonds_to_form": ["H79–O87", "Cu81–Si55"], "bonds_to_break": ["Si55–H79"], "bonds_free_to_break_or_stay": ["Cu81–O87", "Cu81–O94"]}, "outcome": "One saddle was found on the path. The path's largest rise is from the adsorbed complex to the products apart.", "values": [{"quantity": "barrier", "definition": "The energy of the saddle less that of the adsorbed complex. The path itself starts 0.10 eV above the latter, and no barrier between those two was calculated.", "eV": {"r²SCAN+rVV10": 0.99, "HSE06-D3(BJ)": 0.98, "rev-vdW-DF2": 0.92, "RPBE": 1.43, "ωB97M-V on a cluster": 1.19}, "agreement": "The slab's 3 methods with dispersion span 0.07 eV, or 7% of r²SCAN+rVV10's value.", "zero_point_term_to_add_eV": {"r²SCAN+rVV10": -0.09}}, {"quantity": "saddle's energy from the gas", "definition": "The energy of the saddle less that of the reactants apart. It's negative where the saddle lies below the gas's level.", "eV": {"r²SCAN+rVV10": 0.19, "HSE06-D3(BJ)": 0.1, "rev-vdW-DF2": 0.16, "RPBE": 1.92, "ωB97M-V on a cluster": 0.37}, "agreement": "The slab's 3 methods with dispersion agree on the sign, and span 0.09 eV, or 47% of r²SCAN+rVV10's value. RPBE, without dispersion, has the same sign as r²SCAN+rVV10."}, {"quantity": "reverse barrier", "definition": "The energy of the saddle less that of the path's end.", "eV": {"r²SCAN+rVV10": 0.13, "HSE06-D3(BJ)": 0.19, "rev-vdW-DF2": 0.13, "RPBE": 0.23, "ωB97M-V on a cluster": 0.24}, "agreement": "The slab's 3 methods with dispersion span 0.06 eV, or 46% of r²SCAN+rVV10's value.", "zero_point_term_to_add_eV": {"r²SCAN+rVV10": -0.14}}, {"quantity": "largest rise", "definition": "Each method's own largest rise from one state to a later one, between the reactants and the products, among the states that it calculated. In r²SCAN+rVV10 it's from the adsorbed complex to the products apart.", "eV": {"r²SCAN+rVV10": 1.61, "HSE06-D3(BJ)": 1.31, "rev-vdW-DF2": 1.39, "RPBE": 1.92, "ωB97M-V on a cluster": 1.39}, "agreement": "The slab's 3 methods with dispersion span 0.30 eV, or 19% of r²SCAN+rVV10's value."}, {"quantity": "adsorption energy", "definition": "The energy of the adsorbed complex less that of the reactants apart. It's negative where the gas binds, before it reacts. Only places near the reacting sites were searched.", "eV": {"r²SCAN+rVV10": -0.81, "HSE06-D3(BJ)": -0.88, "rev-vdW-DF2": -0.76, "RPBE": 0.49, "ωB97M-V on a cluster": -0.82}, "agreement": "The slab's 3 methods with dispersion agree on the sign, and span 0.12 eV, or 15% of r²SCAN+rVV10's value. RPBE, without dispersion, has the opposite sign to r²SCAN+rVV10."}, {"quantity": "reaction energy", "definition": "The energy of the products apart less that of the reactants apart. It's negative where the step releases energy. The surface after was relaxed from this path's end, and may not be in its lowest form.", "eV": {"r²SCAN+rVV10": 0.81, "HSE06-D3(BJ)": 0.43, "rev-vdW-DF2": 0.63, "RPBE": 0.88, "ωB97M-V on a cluster": 0.56}, "agreement": "The slab's 3 methods with dispersion agree on the sign, and span 0.38 eV, or 47% of r²SCAN+rVV10's value. RPBE, without dispersion, has the same sign as r²SCAN+rVV10."}, {"quantity": "reaction energy to the lowest product found", "definition": "The same equation's energy, to the lowest product of a separate search over sites and conformers, which a learned potential proposed and DFT relaxed. No path to that product was calculated. This case's series take this value. Its route or site, before it relaxed: at a SiH bonded to three Si, with that group's own hydrogen. In it Si55 is bonded to Cu81, Si42, Si47 and Si54; Cu81 is bonded to C97, C96 and Si55.", "eV": {"r²SCAN+rVV10": 0.73, "HSE06-D3(BJ)": 0.33, "rev-vdW-DF2": 0.54, "RPBE": 0.84}, "agreement": "The slab's 3 methods with dispersion agree on the sign, and span 0.40 eV, or 55% of r²SCAN+rVV10's value. RPBE, without dispersion, has the same sign as r²SCAN+rVV10."}, {"quantity": "reaction energy before anything leaves", "definition": "The energy of the path's end less that of the reactants apart.", "eV": {"r²SCAN+rVV10": 0.06, "HSE06-D3(BJ)": -0.09, "rev-vdW-DF2": 0.03, "RPBE": 1.69, "ωB97M-V on a cluster": 0.12}, "agreement": "The slab's 3 methods with dispersion disagree on the sign, and span 0.15 eV. RPBE, without dispersion, has the same sign as r²SCAN+rVV10."}, {"quantity": "desorption energy of what leaves", "definition": "The energy of the products apart less that of the path's end. It includes the surface's relaxation afterwards, and no barrier to it was searched for.", "eV": {"r²SCAN+rVV10": 0.75, "HSE06-D3(BJ)": 0.52, "rev-vdW-DF2": 0.6, "RPBE": -0.81, "ωB97M-V on a cluster": 0.44}, "agreement": "The slab's 3 methods with dispersion agree on the sign, and span 0.23 eV, or 31% of r²SCAN+rVV10's value. RPBE, without dispersion, has the opposite sign to r²SCAN+rVV10."}], "rate_constants": {"about": "log₁₀ of rates in s⁻¹ over one saddle at one site, by harmonic transition-state theory. Each takes its method's energies, and r²SCAN+rVV10's quantum vibrations of the atoms that the zero-point terms cover, with those under 50 cm⁻¹ raised to that. The spread is that of the methods with dispersion. It isn't the whole error, since tunnelling, other paths, anharmonic motion and the other atoms' entropy are left out. None is given where a barrier is too low for the theory, or from a molecule that the method binds by under 3kT. They haven't been checked against measurements, and aren't rates of growth or etching.", "tables": [{"of": "From the adsorbed complex over the saddle. The molecule can desorb instead, so this doesn't rank gases by how readily they react. The products lie above this saddle, so the whole step can be far slower.", "rates": [{"celsius": 100, "log10_per_second": {"r²SCAN+rVV10": 0.8, "HSE06-D3(BJ)": 0.9, "rev-vdW-DF2": 1.7, "RPBE": null, "ωB97M-V on a cluster": -1.9}, "spread_in_decades": 3.6}, {"celsius": 200, "log10_per_second": {"r²SCAN+rVV10": 3.4, "HSE06-D3(BJ)": 3.5, "rev-vdW-DF2": 4.2, "RPBE": null, "ωB97M-V on a cluster": 1.3}, "spread_in_decades": 2.9}, {"celsius": 300, "log10_per_second": {"r²SCAN+rVV10": 5.2, "HSE06-D3(BJ)": 5.2, "rev-vdW-DF2": 5.8, "RPBE": null, "ωB97M-V on a cluster": 3.4}, "spread_in_decades": 2.4}, {"celsius": 400, "log10_per_second": {"r²SCAN+rVV10": 6.4, "HSE06-D3(BJ)": 6.4, "rev-vdW-DF2": 6.9, "RPBE": null, "ωB97M-V on a cluster": 4.9}, "spread_in_decades": 2.0}]}, {"of": "Backwards from the path's end over the saddle. The molecule can desorb instead, so this doesn't rank gases by how readily they react.", "rates": [{"celsius": 100, "log10_per_second": {"r²SCAN+rVV10": null, "HSE06-D3(BJ)": null, "rev-vdW-DF2": null, "RPBE": null, "ωB97M-V on a cluster": 11.3}}, {"celsius": 200, "log10_per_second": {"r²SCAN+rVV10": null, "HSE06-D3(BJ)": null, "rev-vdW-DF2": null, "RPBE": null, "ωB97M-V on a cluster": 11.7}}, {"celsius": 300, "log10_per_second": {"r²SCAN+rVV10": null, "HSE06-D3(BJ)": null, "rev-vdW-DF2": null, "RPBE": null, "ωB97M-V on a cluster": 12.0}}, {"celsius": 400, "log10_per_second": {"r²SCAN+rVV10": null, "HSE06-D3(BJ)": null, "rev-vdW-DF2": null, "RPBE": null, "ωB97M-V on a cluster": 12.1}}]}]}, "notes": ["HSE06-D3(BJ)'s exact exchange is on VASP's coarser grid (PRECFOCK = Fast). "], "states": {"about": "All of these are r²SCAN+rVV10's, unless a key names another method. An atom's number is its place in the cell, and a bonded neighbour is any atom within about 1.3 times the sum of the covalent radii, which at a saddle can be a mere contact. Energies count from the surface before the step, with any arriving gas far away. An imaginary wavenumber is from DFT's curvature along a direction that the optimiser's model gave, so its size is roughly a lower limit. Stiff vibrations are the harmonic ones above 1300 cm⁻¹, of the atoms around the reacting bonds alone. A slab's gap and edges are those of the whole thin slab at its k-points, surface states and underside included, so they aren't the material's own. Those points omit Γ, so they can overstate even the slab's gap, and serve only to compare states. Where a molecule has no bound empty level, its LUMO is a state of its box. The dipole is the whole cell's, and is positive where its positive end is on top. Bader's charges are left out where their basins were doubtful, and on a slab with covalent bonds between like atoms, where their signs can mislead. Hirshfeld's are on another scale, and are usually several times smaller. ", "in_order": [{"state": "the surface before the step", "is": "a minimum", "lengths_Å": {"Si55–H79": 1.49}, "stiff_vibrations_per_cm": [2153, 2160], "bonded_neighbours_Å": {"Si55": "H79 1.49, Si47 2.35, Si42 2.36, Si54 2.41", "H79": "Si55 1.49"}, "hirshfeld_charges_e": {"Si55": 0.07, "H79": -0.07}, "gap_eV": {"r²SCAN+rVV10": 1.69, "HSE06-D3(BJ)": 2.12}, "band_edges_from_the_vacuum_eV": {"r²SCAN+rVV10": {"highest_filled": -5.25, "lowest_empty": -3.56}, "HSE06-D3(BJ)": {"highest_filled": -5.5, "lowest_empty": -3.38}}, "dipole_e_Å": 0.04}, {"state": "the arriving gas", "is": "a molecule of CuSiC₁₀H₁₃O₂F₆", "lengths_Å": {"Cu81–O87": 1.92, "Cu81–O94": 1.92}, "stiff_vibrations_per_cm": [1348, 1484, 1508, 1606, 3056, 3077, 3161], "bonded_neighbours_Å": {"Cu81": "O94 1.92, O87 1.92, C96 1.96, C97 1.96", "O87": "C86 1.26, Cu81 1.92", "O94": "C89 1.26, Cu81 1.92"}, "hirshfeld_charges_e": {"O87": -0.21}, "homo_lumo_gap_eV": {"r²SCAN+rVV10": 2.89, "HSE06-D3(BJ)": 4.04}}, {"state": "the adsorbed complex", "is": "a minimum off the path, the lowest that was found with the gas whole, which may lie at another site", "energy_eV": -0.81, "lengths_Å": {"Cu81–O87": 1.93, "Cu81–O94": 1.93, "Cu81–H79": 2.13, "Cu81–Si55": 3.6}, "bonded_neighbours_Å": {"Si55": "H79 1.50, Si47 2.35, Si42 2.36, Si54 2.40", "H79": "Si55 1.50", "Cu81": "O94 1.93, O87 1.93, C97 1.97, C96 1.97", "O87": "C86 1.26, Cu81 1.93", "O94": "C89 1.26, Cu81 1.93"}, "hirshfeld_charges_e": {"Si55": 0.07, "H79": -0.09, "O87": -0.2, "O94": -0.22}, "gap_eV": {"r²SCAN+rVV10": 1.69, "HSE06-D3(BJ)": 2.12}, "dipole_e_Å": -0.03}, {"state": "the path's start", "is": "a minimum", "energy_eV": -0.71, "lengths_Å": {"H79–O87": 2.58, "Cu81–Si55": 3.58, "Si55–H79": 1.5, "Cu81–O87": 1.96, "Cu81–O94": 1.94}}, {"state": "the saddle", "is": "a saddle", "energy_eV": 0.19, "lengths_Å": {"H79–O87": 1.27, "Cu81–Si55": 2.29, "Si55–H79": 1.97, "Cu81–O87": 2.89, "Cu81–O94": 1.96}, "angles_deg": {"Si55–H79–O87": 149, "Cu81–O87–H79": 26, "H79–Si55–Cu81": 50, "O87–Cu81–Si55": 73, "O94–Cu81–Si55": 110}, "imaginary_wavenumber_per_cm": 1115, "stiff_vibrations_per_cm": [1364, 1501, 1520, 1615, 2104, 3081, 3083, 3167], "bonded_neighbours_Å": {"Si55": "Cu81 2.29, Si47 2.37, Si42 2.37, Si54 2.43", "H79": "Cu81 1.83", "Cu81": "H79 1.83, O94 1.96, C97 2.05, C96 2.05, Si55 2.29", "O87": "C86 1.27", "O94": "C89 1.25, Cu81 1.96"}, "hirshfeld_charges_e": {"Si55": -0.03, "H79": 0.02, "O87": -0.14, "O94": -0.19}, "gap_eV": {"r²SCAN+rVV10": 1.38, "HSE06-D3(BJ)": 1.96}, "dipole_e_Å": 0.27}, {"state": "the path's end", "is": "a minimum", "energy_eV": 0.06, "lengths_Å": {"H79–O87": 1.02, "Cu81–Si55": 2.28, "Si55–H79": 2.51, "Cu81–O87": 3.04, "Cu81–O94": 1.96}, "bonded_neighbours_Å": {"Si55": "Cu81 2.28, Si42 2.37, Si47 2.37, Si54 2.43", "H79": "O87 1.02", "Cu81": "O94 1.96, C97 2.04, C96 2.06, Si55 2.28", "O87": "H79 1.02, C86 1.30", "O94": "C89 1.24, Cu81 1.96"}, "hirshfeld_charges_e": {"Si55": -0.07, "H79": 0.09, "O87": -0.11, "O94": -0.18}, "gap_eV": {"r²SCAN+rVV10": 0.76, "HSE06-D3(BJ)": 1.25}, "dipole_e_Å": 0.48}, {"state": "the surface after the step", "is": "a minimum", "lengths_Å": {"Cu81–Si55": 2.24}, "stiff_vibrations_per_cm": [1389, 1542, 2121, 3064, 3080, 3165], "bonded_neighbours_Å": {"Si55": "Cu81 2.24, Si47 2.36, Si42 2.37, Si54 2.42", "Cu81": "C96 2.05, C97 2.06, Si55 2.24"}, "hirshfeld_charges_e": {"Si55": -0.1}, "gap_eV": {"r²SCAN+rVV10": 1.68, "HSE06-D3(BJ)": 2.12}, "band_edges_from_the_vacuum_eV": {"r²SCAN+rVV10": {"highest_filled": -4.16, "lowest_empty": -2.48}, "HSE06-D3(BJ)": {"highest_filled": -4.36, "lowest_empty": -2.24}}, "dipole_e_Å": 0.75}, {"state": "the leaving gas", "is": "a molecule of C₅H₂O₂F₆", "lengths_Å": {"H79–O87": 1.02}, "stiff_vibrations_per_cm": [1383, 1549, 1654, 2795], "bonded_neighbours_Å": {"H79": "O87 1.02", "O87": "H79 1.02, C86 1.31", "O94": "C89 1.24"}, "hirshfeld_charges_e": {"H79": 0.13, "O87": -0.14, "O94": -0.19}, "homo_lumo_gap_eV": {"r²SCAN+rVV10": 3.72, "HSE06-D3(BJ)": 4.63}}]}, "structures": {"about": "Positions in Å of the reacting groups and the atoms that hold them, with the vacuum along +z. The slab is periodic in its plane, so two bonded atoms may be printed a cell apart. The minima and saddles are r²SCAN+rVV10's.", "the path's start": "Si42 6.87 9.44 13.73; Si47 9.60 12.16 13.70; Si54 10.37 8.67 14.93; Si55 8.68 10.38 14.91; H79 8.34 10.78 16.32; Cu81 9.07 10.45 18.47; F82 7.57 14.51 20.17; C83 8.18 14.54 18.96; F84 8.91 15.67 18.91; F85 7.22 14.62 18.03; C86 9.02 13.27 18.79; O87 8.35 12.27 18.43; C88 10.38 13.34 19.09; C89 11.21 12.21 19.04; C90 12.70 12.45 19.33; F91 12.88 13.29 20.37; F92 13.34 11.32 19.61; F93 13.30 13.01 18.26; O94 10.90 11.03 18.78; H95 10.81 14.29 19.37; C96 8.84 8.57 19.05; C97 7.70 8.99 18.38; Si98 6.09 9.69 19.07; C99 6.41 10.58 20.69; C100 5.42 10.86 17.78; C101 4.91 8.28 19.38; H102 8.92 8.64 20.14; H103 9.57 7.91 18.58; H104 7.64 8.68 17.33; H105 6.89 9.92 21.43; H106 5.46 10.91 21.12; H107 7.04 11.46 20.55; H108 6.09 11.72 17.66; H109 4.43 11.22 18.05; H110 5.34 10.36 16.81; H111 5.29 7.60 20.14; H112 3.94 8.66 19.73; H113 4.72 7.69 18.47", "the saddle": "Si42 6.87 9.45 13.77; Si47 9.59 12.14 13.73; Si54 10.37 8.66 14.91; Si55 8.66 10.39 15.02; H79 8.60 11.57 16.59; Cu81 9.11 9.93 17.22; F82 7.85 14.11 20.09; C83 8.09 14.32 18.78; F84 8.80 15.47 18.69; F85 6.92 14.52 18.18; C86 8.87 13.15 18.16; O87 8.38 12.72 17.07; C88 10.03 12.81 18.84; C89 10.94 11.79 18.52; C90 12.33 11.90 19.16; F91 12.25 12.28 20.45; F92 12.99 10.74 19.12; F93 13.07 12.83 18.52; O94 10.78 10.81 17.76; H95 10.30 13.45 19.67; C96 8.95 8.62 18.79; C97 7.74 8.71 18.12; Si98 6.26 9.69 18.77; C99 6.86 10.72 20.22; C100 5.50 10.81 17.49; C101 5.02 8.43 19.36; H102 9.15 9.22 19.67; H103 9.66 7.82 18.59; H104 7.54 7.93 17.38; H105 7.15 10.09 21.06; H106 6.06 11.38 20.56; H107 7.72 11.35 19.96; H108 6.17 11.61 17.19; H109 4.59 11.26 17.90; H110 5.21 10.26 16.59; H111 5.45 7.76 20.11; H112 4.15 8.93 19.81; H113 4.65 7.81 18.53", "the path's end": "Si42 6.89 9.46 13.77; Si47 9.58 12.13 13.74; Si54 10.36 8.68 14.91; Si55 8.64 10.39 15.06; H79 8.71 12.13 16.87; Cu81 9.05 10.05 17.28; F82 8.08 14.50 20.27; C83 8.21 14.65 18.94; F84 8.92 15.77 18.74; F85 7.01 14.81 18.41; C86 8.95 13.44 18.34; O87 8.37 13.01 17.25; C88 10.10 13.05 18.96; C89 10.93 11.96 18.60; C90 12.37 12.00 19.16; F91 12.37 12.38 20.46; F92 12.97 10.82 19.08; F93 13.11 12.90 18.48; O94 10.66 10.98 17.89; H95 10.42 13.66 19.79; C96 8.88 8.79 18.89; C97 7.70 8.83 18.18; Si98 6.19 9.83 18.74; C99 6.73 10.94 20.15; C100 5.46 10.87 17.38; C101 4.93 8.59 19.36; H102 9.04 9.42 19.77; H103 9.62 8.00 18.74; H104 7.53 8.03 17.46; H105 7.02 10.36 21.04; H106 5.91 11.60 20.44; H107 7.58 11.57 19.88; H108 6.15 11.65 17.05; H109 4.55 11.36 17.75; H110 5.18 10.28 16.51; H111 5.35 7.95 20.14; H112 4.07 9.11 19.78; H113 4.57 7.95 18.55"}, "notes_on_the_results": {"doubts": ["In the saddle the molecule comes within 2.8 Å of its periodic image, so the values are those of a crowded layer."]}, "run_times": ["search for the step's paths with the learned potential PET-MAD and D3(BJ) (113 atoms): 2,748 s on 16 vCPUs (Intel Xeon).", "first guesses at the step's saddles with the learned potential PET-MAD and D3(BJ) (113 atoms): 448 s on 16 vCPUs (AMD EPYC).", "searches for saddles and their ends with a learned potential, and not DFT, 3 runs (113 atoms): 34 to 127 s each on one shared H100.", "relaxations with a learned potential, and not DFT, 2 runs (98 to 113 atoms): 28 to 40 s each on one shared H100.", "checks of the proposed structures with the learned potential PET-MAD and D3(BJ), 2 runs (113 atoms): 80 to 767 s each on 8 vCPUs (AMD EPYC).", "search for the lowest product with the learned potential PET-MAD and D3(BJ) (113 atoms): 379 s on 16 vCPUs (Intel Xeon).", "single points of a molecule or a capped cluster in HSE06-D3(BJ), ωB97M-V, r²SCAN+rVV10, in a triple-zeta basis, in PySCF (14 atoms): 105 s on 8 vCPUs (AMD EPYC).", "single points of a molecule or a capped cluster in HSE06-D3(BJ), ωB97M-V, r²SCAN+rVV10, in a triple-zeta basis, in PySCF, 4 runs (33 to 47 atoms): 395 to 1,241 s each on 32 vCPUs (AMD EPYC, Intel Xeon).", "single points of a molecule or a capped cluster in HSE06-D3(BJ), ωB97M-V, r²SCAN+rVV10, in a triple-zeta basis, in PySCF, 2 runs (15 to 32 atoms): 102 to 319 s each on 16 vCPUs (AMD EPYC)."]}